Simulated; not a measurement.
{"material": "amorphous Si₀.₆Er₀.₄O₁.₈ on monolayer MoS₂", "family": "amorphous insulators on monolayer channels", "design": {"channel": "MoS2", "host": "Si", "guest": "Er", "share": 0.4, "nitrogen": 0}, "what": "one periodic stack of amorphous Si₀.₆Er₀.₄O₁.₈ and monolayer MoS₂, with two interfaces", "formula": "Er18Mo12H8O85S24Si27", "method": "A stack is periodic, with one perfect trigonal prismatic sheet of 12 formula units between the two faces of a film of the insulator. The film was melted and quenched alone by the learned potential PET-MAD, with every mass set to 25 u, and four hydrogens on each face, which extra anions balance (two H₂O in an oxide). Restraints kept it within 21 Å, the anions apart, and each hydrogen on an anion near its face. That potential, with D3's dispersion, laid the sheet on the film and set the stack's height. Then r²SCAN+rVV10 relaxed its atoms for up to about eight steps at Γ, and r²SCAN at one other k-point lined up the sheet and the film's middle by the potentials at their atoms. The insulator's edges are medians over 6 cells of the glass alone, which PET-MAD quenched and r²SCAN relaxed. They are from PBE0 with 1/ε∞ of exact exchange, in one snapshot of PET-MAD's zero-point and 300 K vibrations. The sheet is cut from the 2H crystal, as r²SCAN+rVV10 relaxes that. Its edges are the free sheet's in HSE06, each moved as spin–orbit coupling moves r²SCAN's. The code is our DFT code, but for the crystal, the spin–orbit shifts and the glass's ε∞, which are VASP's.", "check_against_measurements": {"summary": "This method failed its check, against 20 barriers for holes by photoemission on MoS₂ and WS₂ of one or more layers. A change of insulator was 1.31 eV off (root mean square), where 0.5 was allowed and predicting no change gives 1.28. The values were 1.0 eV off, and the worst, one each of TiO₂ and ZnO, 2.5 eV. Three changes of channel on silica were 0.95 eV off, against 0.57. Six conduction edges by internal photoemission were from 0.4 eV too low to 1.4 eV too high. These figures are from before hydrogen was tethered to the anions in the melt. The channel's gap, which the barrier for electrons subtracts, is unchecked, as are the density, the permittivity and the bonds.", "properties": {}}, "known_limit": "Where our DFT code holds a lanthanide's 4f shell in the core, it uses pslibrary's PAW files with an added f projector. That projector was set by agreement with VASP, so a repeat in VASP isn't wholly independent.", "caveats": ["The barriers rest on the dipoles of the film's faces, which the potential and the assumed amount of hydrogen set, and the standard errors leave that out. The potential feels no long-range field, and nothing keeps a film unpolarised. So a stack's barriers are for the film's middle, between faces whose own can differ by 2 eV. An insulator that is grown on a sheet may meet it quite differently, and its screening of the sheet's gap isn't included.", "A stack has a gap if r²SCAN gives it over 0.3 eV at its one k-point. The others are averaged in, and the mean is unsound if they are the majority.", "The learned potential treated Er as Y. DFT has Er with its 4f shell in the core, so the edges leave out any 4f levels.", "By our own rule, a cell is partly crystallised if its cations' strongest Bragg peak is over half a perfect crystal's. Glassy ones have 0.15 to 0.4 of it, and some lie between.", "The hybrid's gaps of these glasses can miss those of real films by about 2 eV either way. Silica's is 9.9 eV against a measured 8.9 (Afanas'ev and Stesmans, 2000).", "The quick quench leaves defects in some films, such as molecules of water, or silicon with under four anions."], "against_photoemission": "This very pair wasn't compared. In the check's SiO₂ on monolayer MoS₂, the insulator's conduction edge over the channel's valence edge is 1.41 eV above one group's measured value. In the check's SiO₂ on multilayer MoS₂, the insulator's conduction edge over the channel's valence edge is 0.97 eV above one group's measured value. This design may miss by another amount.", "this_stack": {"electron_barrier_ev": 3.468, "hole_barrier_ev": 1.918, "r2scan_gap_at_one_k_point_ev": 2.125}, "mean_of_all_stacks": {"electron_barrier_ev": 2.785, "hole_barrier_ev": 2.605, "percent_with_a_gap": 100.0}, "partly_crystallised": false, "strongest_bragg_peak_of_the_cations": 0.17, "closest_pair_across_without_hydrogen": {"atoms": "S–O", "angstrom": 3.07}, "hydrogens_on_no_anion": 0, "oxygens_with_two_or_more_hydrogens": 1, "silicons_with_under_four_anions": 0, "quench_ps": 13.8, "structure_from_learned_potential": {"lattice_angstrom": [[11.0, 0.0, 0.0], [-5.5, 9.526, 0.0], [0.0, 0.0, 27.213]], "sites_fractional": [["Mo", 0.1631, 0.6633, 0.0473], ["S", 0.8297, 0.328, 0.9894], ["S", 0.8285, 0.3283, 0.1037], ["Mo", 0.3291, 0.9946, 0.0465], ["S", 0.9975, 0.6628, 0.9897], ["S", 0.9958, 0.6622, 0.1041], ["Mo", 0.1635, 0.1605, 0.0466], ["S", 0.83, 0.8278, 0.9894], ["S", 0.8295, 0.8286, 0.1037], ["Mo", 0.3302, 0.4952, 0.0471], ["S", 0.997, 0.1617, 0.9895], ["S", 0.9968, 0.1605, 0.1031], ["Mo", 0.4957, 0.828, 0.0464], ["S", 0.1612, 0.4963, 0.9911], ["S", 0.1626, 0.4952, 0.1042], ["Mo", 0.4965, 0.3278, 0.0469], ["S", 0.1627, 0.9944, 0.9893], ["S", 0.1632, 0.9948, 0.1038], ["Mo", 0.6631, 0.6622, 0.0466], ["S", 0.3302, 0.3274, 0.9902], ["S", 0.33, 0.3279, 0.1039], ["Mo", 0.8291, 0.9939, 0.0462], ["S", 0.4965, 0.6621, 0.9895], ["S", 0.4969, 0.6627, 0.1038], ["Mo", 0.6621, 0.161, 0.0463], ["S", 0.3291, 0.8279, 0.9895], ["S", 0.3304, 0.8296, 0.1039], ["Mo", 0.8303, 0.4955, 0.0464], ["S", 0.4956, 0.1614, 0.9894], ["S", 0.4959, 0.1613, 0.1037], ["Mo", 0.9964, 0.8285, 0.0467], ["S", 0.663, 0.4952, 0.9897], ["S", 0.6633, 0.4956, 0.1035], ["Mo", 0.9955, 0.3275, 0.0469], ["S", 0.6622, 0.9942, 0.9891], ["S", 0.6625, 0.9947, 0.1035], ["Si", 0.7517, 0.4435, 0.6626], ["O", 0.9067, 0.0023, 0.356], ["O", 0.3073, 0.1161, 0.4454], ["Si", 0.9995, 0.7561, 0.4353], ["O", 0.724, 0.1354, 0.4759], ["O", 0.0698, 0.3247, 0.2809], ["O", 0.1255, 0.2835, 0.75], ["O", 0.7437, 0.9979, 0.6392], ["Er", 0.7519, 0.634, 0.8363], ["Er", 0.3803, 0.5625, 0.6374], ["O", 0.8879, 0.3988, 0.4898], ["O", 0.2927, 0.2316, 0.8682], ["Er", 0.0151, 0.7871, 0.6591], ["Si", 0.0872, 0.4559, 0.3952], ["O", 0.6924, 0.0662, 0.3787], ["O", 0.2262, 0.8279, 0.7735], ["O", 0.6779, 0.6532, 0.3476], ["Si", 0.8985, 0.0204, 0.6359], ["Si", 0.8047, 0.2816, 0.4477], ["O", 0.234, 0.0726, 0.5365], ["Si", 0.3513, 0.0265, 0.5513], ["Er", 0.2217, 0.6831, 0.515], ["Si", 0.772, 0.0125, 0.342], ["O", 0.1266, 0.4503, 0.5371], ["O", 0.4044, 0.7689, 0.7426], ["O", 0.3935, 0.9599, 0.4022], ["O", 0.3194, 0.7158, 0.596], ["O", 0.1828, 0.3937, 0.3702], ["O", 0.9627, 0.0381, 0.5814], ["O", 0.078, 0.1178, 0.4836], ["O", 0.6668, 0.8278, 0.4153], ["O", 0.5882, 0.8565, 0.8469], ["Si", 0.8431, 0.5864, 0.5643], ["O", 0.1141, 0.8825, 0.4012], ["Si", 0.2919, 0.123, 0.826], ["O", 0.4432, 0.7148, 0.491], ["O", 0.6448, 0.8625, 0.3206], ["O", 0.0206, 0.7417, 0.3128], ["O", 0.3472, 0.3745, 0.6014], ["O", 0.9705, 0.548, 0.5651], ["O", 0.7234, 0.4767, 0.6048], ["O", 0.131, 0.9849, 0.8198], ["Si", 0.5677, 0.541, 0.7187], ["Si", 0.9625, 0.6011, 0.3423], ["O", 0.578, 0.6731, 0.6875], ["O", 0.6952, 0.3072, 0.4149], ["O", 0.5301, 0.6374, 0.5707], ["Si", 0.5998, 0.7386, 0.361], ["O", 0.9159, 0.6183, 0.4011], ["O", 0.6282, 0.568, 0.7729], ["Si", 0.2437, 0.723, 0.7331], ["Er", 0.5216, 0.4202, 0.5536], ["O", 0.6137, 0.0543, 0.7746], ["Er", 0.5466, 0.9513, 0.4501], ["O", 0.3473, 0.336, 0.4958], ["O", 0.8789, 0.7995, 0.448], ["Si", 0.0912, 0.8495, 0.7847], ["O", 0.7414, 0.5537, 0.519], ["O", 0.3911, 0.4365, 0.7161], ["Er", 0.9883, 0.3538, 0.6991], ["O", 0.2712, 0.458, 0.8955], ["O", 0.889, 0.2661, 0.5749], ["O", 0.8356, 0.0908, 0.8265], ["Si", 0.9622, 0.4049, 0.5418], ["O", 0.9244, 0.7491, 0.5832], ["O", 0.6, 0.5815, 0.4473], ["O", 0.4976, 0.1672, 0.5646], ["O", 0.816, 0.84, 0.8606], ["O", 0.9699, 0.7025, 0.806], ["O", 0.8876, 0.2065, 0.2081], ["O", 0.3957, 0.0681, 0.8385], ["O", 0.317, 0.5484, 0.2894], ["O", 0.8367, 0.128, 0.7291], ["Er", 0.9843, 0.048, 0.7407], ["O", 0.8123, 0.1298, 0.2961], ["O", 0.3612, 0.9235, 0.5112], ["O", 0.9007, 0.9021, 0.6701], ["O", 0.8368, 0.5006, 0.8691], ["O", 0.2218, 0.7733, 0.6776], ["O", 0.7178, 0.8111, 0.5083], ["O", 0.8252, 0.7812, 0.268], ["Si", 0.3563, 0.4, 0.8638], ["O", 0.8143, 0.4672, 0.3267], ["Si", 0.2163, 0.3934, 0.3099], ["O", 0.592, 0.9227, 0.5511], ["O", 0.4163, 0.3626, 0.3888], ["Si", 0.3779, 0.259, 0.3418], ["Er", 0.6654, 0.1141, 0.5963], ["Si", 0.2796, 0.0064, 0.4016], ["O", 0.9323, 0.3208, 0.4064], ["Er", 0.7046, 0.2414, 0.3363], ["Er", 0.1217, 0.2849, 0.5901], ["Si", 0.7468, 0.9135, 0.829], ["O", 0.0159, 0.1674, 0.6617], ["O", 0.5266, 0.4815, 0.8793], ["Er", 0.0268, 0.9418, 0.3119], ["O", 0.2857, 0.2927, 0.3035], ["Er", 0.9737, 0.9146, 0.5238], ["O", 0.341, 0.4435, 0.8091], ["Si", 0.7117, 0.7444, 0.4545], ["O", 0.0658, 0.7555, 0.4873], ["O", 0.2695, 0.9273, 0.6014], ["O", 0.9007, 0.5744, 0.6797], ["Si", 0.563, 0.7705, 0.5365], ["O", 0.8676, 0.3268, 0.7854], ["Si", 0.3373, 0.8429, 0.6306], ["Si", 0.2407, 0.1696, 0.4871], ["O", 0.4903, 0.9457, 0.6517], ["Er", 0.6259, 0.9015, 0.7107], ["Er", 0.4311, 0.8954, 0.8197], ["Er", 0.6535, 0.4718, 0.3869], ["Er", 0.3637, 0.5027, 0.435], ["O", 0.6215, 0.4457, 0.6898], ["Er", 0.0172, 0.5309, 0.8197], ["O", 0.0578, 0.8912, 0.7323], ["O", 0.7615, 0.3022, 0.6626], ["Si", 0.2886, 0.3421, 0.7606], ["O", 0.1546, 0.4426, 0.6458], ["O", 0.0003, 0.0646, 0.2549], ["O", 0.2718, 0.0876, 0.3508], ["O", 0.1208, 0.5656, 0.7442], ["O", 0.5296, 0.2809, 0.3266], ["Si", 0.7815, 0.1568, 0.7818], ["Si", 0.95, 0.1763, 0.2579], ["O", 0.3108, 0.208, 0.7737], ["O", 0.1797, 0.5451, 0.4418], ["O", 0.0774, 0.5525, 0.3525], ["O", 0.7646, 0.8817, 0.7702], ["O", 0.4376, 0.6518, 0.3743], ["O", 0.234, 0.6751, 0.8497], ["H", 0.7752, 0.8252, 0.255], ["H", 0.9379, 0.2138, 0.1783], ["H", 0.762, 0.7143, 0.2931], ["H", 0.363, 0.6127, 0.317], ["H", 0.781, 0.4144, 0.8868], ["H", 0.5436, 0.4643, 0.9129], ["H", 0.2727, 0.4574, 0.9309], ["H", 0.2695, 0.6268, 0.8697]]}, "structure_after_r2scan": {"lattice_angstrom": [[11.0, 0.0, 0.0], [-5.5, 9.526, 0.0], [0.0, 0.0, 27.213]], "sites_fractional": [["Mo", 0.1506, 0.6558, 0.049], ["S", 0.8174, 0.3213, 0.991], ["S", 0.8169, 0.3214, 0.1059], ["Mo", 0.3173, 0.9883, 0.0484], ["S", 0.9847, 0.6554, 0.9911], ["S", 0.9836, 0.6552, 0.1061], ["Mo", 0.1509, 0.1542, 0.0484], ["S", 0.8171, 0.8211, 0.9908], ["S", 0.8171, 0.8217, 0.1059], ["Mo", 0.3173, 0.4883, 0.049], ["S", 0.9842, 0.1549, 0.991], ["S", 0.984, 0.1539, 0.1052], ["Mo", 0.4839, 0.8217, 0.0485], ["S", 0.149, 0.489, 0.9922], ["S", 0.1502, 0.4882, 0.1063], ["Mo", 0.4845, 0.3212, 0.0488], ["S", 0.1505, 0.9878, 0.9908], ["S", 0.1506, 0.9879, 0.1059], ["Mo", 0.6508, 0.6552, 0.0486], ["S", 0.3181, 0.3208, 0.9919], ["S", 0.3175, 0.3211, 0.1061], ["Mo", 0.8167, 0.9874, 0.0481], ["S", 0.4842, 0.6552, 0.9914], ["S", 0.4842, 0.6552, 0.1061], ["Mo", 0.6506, 0.1546, 0.0484], ["S", 0.3171, 0.8215, 0.9911], ["S", 0.3178, 0.8223, 0.106], ["Mo", 0.8181, 0.4884, 0.0484], ["S", 0.4841, 0.1549, 0.991], ["S", 0.4842, 0.1544, 0.106], ["Mo", 0.9837, 0.8215, 0.0485], ["S", 0.6509, 0.4882, 0.9913], ["S", 0.6515, 0.4885, 0.1059], ["Mo", 0.9835, 0.3213, 0.0487], ["S", 0.6502, 0.9879, 0.9908], ["S", 0.6507, 0.988, 0.1058], ["Si", 0.7689, 0.4806, 0.6674], ["O", 0.9149, 0.9899, 0.3617], ["O", 0.3112, 0.112, 0.4445], ["Si", 0.0071, 0.7446, 0.4358], ["O", 0.716, 0.1344, 0.4826], ["O", 0.0785, 0.3228, 0.2798], ["O", 0.1299, 0.2808, 0.748], ["O", 0.7424, 0.0112, 0.6356], ["Er", 0.7572, 0.6459, 0.834], ["Er", 0.386, 0.567, 0.6374], ["O", 0.8827, 0.4011, 0.492], ["O", 0.3016, 0.2398, 0.8668], ["Er", 0.0334, 0.8231, 0.653], ["Si", 0.0902, 0.4423, 0.3989], ["O", 0.701, 0.0581, 0.3856], ["O", 0.2261, 0.8362, 0.7694], ["O", 0.6802, 0.6422, 0.3462], ["Si", 0.8981, 0.036, 0.633], ["Si", 0.8038, 0.278, 0.4516], ["O", 0.2267, 0.0635, 0.533], ["Si", 0.3478, 0.0225, 0.548], ["Er", 0.2324, 0.6748, 0.5131], ["Si", 0.7829, 0.0065, 0.3488], ["O", 0.1189, 0.454, 0.54], ["O", 0.4064, 0.7813, 0.7384], ["O", 0.4026, 0.9583, 0.4025], ["O", 0.3237, 0.7147, 0.5934], ["O", 0.1846, 0.3823, 0.371], ["O", 0.9644, 0.0567, 0.5783], ["O", 0.0823, 0.1212, 0.4785], ["O", 0.678, 0.8178, 0.4165], ["O", 0.5856, 0.8621, 0.8422], ["Si", 0.8384, 0.5949, 0.5664], ["O", 0.1188, 0.8735, 0.401], ["Si", 0.3001, 0.1317, 0.8241], ["O", 0.448, 0.7038, 0.4886], ["O", 0.6561, 0.8613, 0.324], ["O", 0.0189, 0.7261, 0.3135], ["O", 0.3447, 0.3756, 0.6018], ["O", 0.9626, 0.553, 0.5683], ["O", 0.723, 0.4916, 0.609], ["O", 0.1374, 0.9975, 0.8164], ["Si", 0.5707, 0.5608, 0.72], ["Si", 0.9624, 0.5868, 0.3439], ["O", 0.5776, 0.6885, 0.6868], ["O", 0.6964, 0.2988, 0.4158], ["O", 0.5302, 0.6298, 0.5707], ["Si", 0.6076, 0.7313, 0.3623], ["O", 0.9109, 0.6106, 0.4008], ["O", 0.6237, 0.5905, 0.7751], ["Si", 0.2439, 0.7311, 0.7294], ["Er", 0.5189, 0.4093, 0.5568], ["O", 0.6138, 0.0623, 0.771], ["Er", 0.5502, 0.9453, 0.452], ["O", 0.3537, 0.333, 0.4957], ["O", 0.8911, 0.7911, 0.4525], ["Si", 0.0949, 0.8643, 0.7798], ["O", 0.7314, 0.5475, 0.5217], ["O", 0.3949, 0.4494, 0.7153], ["Er", 0.995, 0.3614, 0.6996], ["O", 0.2795, 0.4662, 0.8952], ["O", 0.8793, 0.2716, 0.5772], ["O", 0.8332, 0.097, 0.8235], ["Si", 0.955, 0.4122, 0.545], ["O", 0.9266, 0.7636, 0.5786], ["O", 0.6083, 0.5708, 0.4448], ["O", 0.4919, 0.1666, 0.562], ["O", 0.8167, 0.8493, 0.8559], ["O", 0.9699, 0.717, 0.8006], ["O", 0.8786, 0.1776, 0.2138], ["O", 0.3985, 0.07, 0.8369], ["O", 0.3178, 0.5478, 0.2918], ["O", 0.8379, 0.1403, 0.7264], ["Er", 0.9789, 0.0541, 0.7369], ["O", 0.8272, 0.1298, 0.3048], ["O", 0.3702, 0.9234, 0.5097], ["O", 0.9036, 0.9183, 0.6662], ["O", 0.8398, 0.5114, 0.8645], ["O", 0.2231, 0.7797, 0.6737], ["O", 0.7223, 0.8, 0.5083], ["O", 0.8343, 0.7793, 0.2688], ["Si", 0.3619, 0.4077, 0.862], ["O", 0.8165, 0.4485, 0.3286], ["Si", 0.2219, 0.3898, 0.3107], ["O", 0.595, 0.9117, 0.5453], ["O", 0.4214, 0.356, 0.3889], ["Si", 0.3815, 0.252, 0.342], ["Er", 0.6602, 0.1012, 0.5835], ["Si", 0.2843, 0.0, 0.4017], ["O", 0.9349, 0.3105, 0.4125], ["Er", 0.7026, 0.2265, 0.341], ["Er", 0.1246, 0.3003, 0.5921], ["Si", 0.7444, 0.9203, 0.8245], ["O", 0.0143, 0.1809, 0.6597], ["O", 0.5338, 0.4909, 0.8761], ["Er", 0.0292, 0.9277, 0.3163], ["O", 0.2975, 0.2948, 0.3033], ["Er", 0.972, 0.9306, 0.5227], ["O", 0.3383, 0.4483, 0.8079], ["Si", 0.7214, 0.7314, 0.4552], ["O", 0.0822, 0.7314, 0.4831], ["O", 0.2643, 0.9228, 0.5973], ["O", 0.9056, 0.6299, 0.6793], ["Si", 0.5658, 0.7575, 0.5342], ["O", 0.8736, 0.3367, 0.7855], ["Si", 0.3368, 0.8422, 0.6268], ["Si", 0.2434, 0.1686, 0.4848], ["O", 0.4918, 0.9518, 0.6446], ["Er", 0.6264, 0.916, 0.7072], ["Er", 0.4316, 0.901, 0.8146], ["Er", 0.656, 0.4619, 0.3849], ["Er", 0.3738, 0.4958, 0.4343], ["O", 0.6316, 0.4675, 0.6949], ["Er", 0.0171, 0.5463, 0.8144], ["O", 0.0698, 0.915, 0.7276], ["O", 0.8032, 0.3568, 0.6732], ["Si", 0.2939, 0.3475, 0.7592], ["O", 0.1641, 0.4544, 0.6465], ["O", 0.0103, 0.059, 0.2626], ["O", 0.2728, 0.0805, 0.3507], ["O", 0.1206, 0.5737, 0.7409], ["O", 0.5331, 0.2701, 0.3283], ["Si", 0.7821, 0.1669, 0.7795], ["Si", 0.9557, 0.1675, 0.2634], ["O", 0.3302, 0.2232, 0.7727], ["O", 0.1895, 0.5294, 0.4445], ["O", 0.0791, 0.543, 0.358], ["O", 0.7644, 0.8941, 0.7652], ["O", 0.4451, 0.6473, 0.3756], ["O", 0.2319, 0.6795, 0.8443], ["H", 0.7856, 0.8252, 0.2561], ["H", 0.9227, 0.1779, 0.1831], ["H", 0.7676, 0.7072, 0.2918], ["H", 0.3661, 0.6107, 0.3195], ["H", 0.7791, 0.4165, 0.8753], ["H", 0.5518, 0.4666, 0.9085], ["H", 0.2813, 0.4625, 0.9304], ["H", 0.2685, 0.6305, 0.8634]]}, "definitions": "The barrier for holes is the channel's valence edge less the insulator's, and that for electrons is the insulator's conduction edge less the channel's. By our own rule, the glass's valence edge passes over one filled level for every 20 anions, which in oxides usually puts it 0.2 to 0.7 eV under the highest, and with nitrogen can put it further. Its conduction edge passes over up to as many empty levels that are spread over fewer than ten atoms.", "run_times": ["r²SCAN and HSE06 on the channel in our DFT code, 2 runs (3 to 12 atoms): 8 to 30 s each on 16 vCPUs (AMD EPYC, Intel Xeon).", "melt, quench and vibrations of the glass with PET-MAD, 6 runs (112 atoms): 2,034 to 2,403 s each on 4 vCPUs (AMD EPYC).", "r²SCAN relaxation of the glass in our DFT code, 6 runs (112 atoms): 150 to 847 s each on 16 vCPUs (AMD EPYC, Intel Xeon).", "levels of the glass in our DFT code, once with HSE06 and twice with dielectric-dependent PBE0, 6 runs (112 atoms): 226 to 433 s each on 16 vCPUs (AMD EPYC).", "melt and quench of the film with PET-MAD, 16 runs (138 atoms): 1,962 to 2,757 s each on 4 vCPUs (AMD EPYC).", "relaxation of the sheet on the film with PET-MAD and D3, 16 runs (174 atoms): 314 to 803 s each on 4 vCPUs (AMD EPYC, Intel Xeon).", "r²SCAN+rVV10 relaxation of the stack in our DFT code, 16 runs (174 atoms): 73 to 427 s each on 16 vCPUs (AMD EPYC, Intel Xeon)."]}